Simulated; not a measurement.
{"material": "HgI₂ on GaSe", "family": "stacked monolayers of unlike semiconductors", "design": {"first": "GaSe", "second": "HgI2"}, "what": "The band offsets of one monolayer on another. The barrier for an electron is the second sheet's conduction edge less the first's, and for a hole the first's valence edge less the second's. Where a sheet's two faces are of different elements, the one named last faces the other sheet. A polar sheet's free structure may be given either way up. No sheet's stability was tested. Structures are Cartesian, in Å.", "method": "Each free sheet is relaxed in r²SCAN+rVV10 within its structure type, after a rough relaxation in PBEsol. Its band edges against the vacuum are HSE06's, with r²SCAN's shift by spin–orbit coupling. A slightly strained common cell, relaxed in r²SCAN+rVV10, adds the dipole that joining makes. It stands for a twisted or incommensurate stack, on which the spacing and binding depend. The sheets' mixing of states and screening of each other are left out, as are excitons, and an alloy is one ordered cell. All is in VASP, without spin polarisation.", "check_against_measurements": {"summary": "No barrier for electrons was scored against a measurement in this family. Five between dichalcogenides of Mo, W or Pt were missed by 0.07 eV on average (Baranowski 2017, Li 2021, Catanzaro 2023, Zhao 2024, Zhang 2025). The one that was found for another sheet, from MoS₂ into BN, is converted from two measurements for holes that disagree (Xing 2020, Huberich 2026), and the calculation is 1.3 eV under their mean. The barrier for holes failed its check, mostly through doubtful measurements that it missed by up to 2.8 eV, as from WSe₂ into SnS₂ (Zribi 2019). It was 0.4 to 0.5 eV too small into BN from three dichalcogenides (Ulstrup 2019, Sushko 2020, Magorrian 2022), and 0.4 too large from MoSe₂ into PbI₂ (Xiao 2020). From WS₂ into GaS it is 0.97 eV, against 0.58 for stoichiometric GaS and 0.92 for a sulphur-poor film (Lu 2021). The least change below is a guess from those misses. No binding energy was checked.", "properties": {"barrier for electrons": {"bar": "unchecked", "least_change_taken_as_resolved": "0.6 eV"}}, "failed": {"barrier for holes": "an error in a change of 1.12 eV, against a bar of 0.35 and 1.07 for predicting no change, mostly through three doubtful measurements among nine"}}, "caution": "Some of these results are doubtful; see the notes after them.", "first": {"name": "GaSe", "formula": "GaSe", "structure_type": "like GaSe, with pairs of bonded cations", "edges_against_the_facing_vacuum_eV": {"r2SCAN": {"valence": -6.069, "conduction": -3.491}, "HSE06": {"valence": -6.356, "conduction": -3.353}, "HSE06_with_spin_orbit_shift": {"valence": -6.333, "conduction": -3.35}}, "edges_in_this_cell's_zone": ["0.28 Å⁻¹ from Γ", "Γ"], "gap_eV": 2.983, "least_direct_gap_eV": 3.05, "vacuum_rise_from_far_to_facing_side_eV": 0.0, "before_relaxing": {"symbols": ["Se", "Ga", "Ga", "Se"], "cell": [[3.7268, 0.0, 0.0], [-1.8634, 3.227503, 0.0], [0.0, 0.0, 18.655148]], "positions": [[0.0, 2.151669, 7.0], [0.0, 0.0, 8.107574], [0.0, 0.0, 10.547574], [0.0, 2.151669, 11.655148]]}, "relaxed": {"symbols": ["Se", "Ga", "Ga", "Se"], "cell": [[3.751026, 0.0, 0.0], [-1.875513, 3.248484, 0.0], [0.0, 0.0, 18.760122]], "positions": [[-0.0, 2.165656, 7.0], [-0.0, 0.0, 8.164081], [-0.0, 0.0, 10.596041], [-0.0, 2.165656, 11.760122]]}}, "second": {"name": "HgI2", "formula": "HgI2", "structure_type": "tetrahedra that share corners, as in red HgI₂", "edges_against_the_facing_vacuum_eV": {"r2SCAN": {"valence": -6.409, "conduction": -4.161}, "HSE06": {"valence": -6.797, "conduction": -3.962}, "HSE06_with_spin_orbit_shift": {"valence": -6.471, "conduction": -3.911}}, "edges_in_this_cell's_zone": ["0.04 Å⁻¹ from Γ", "0.04 Å⁻¹ from Γ"], "gap_eV": 2.56, "least_direct_gap_eV": 2.56, "vacuum_rise_from_far_to_facing_side_eV": -0.0, "before_relaxing": {"symbols": ["Hg", "I", "I"], "cell": [[4.357, 0.0, 0.0], [0.0, 4.357, 0.0], [0.0, 0.0, 17.43608]], "positions": [[0.0, 0.0, 8.71804], [2.1785, 0.0, 7.0], [0.0, 2.1785, 10.43608]]}, "relaxed": {"symbols": ["Hg", "I", "I"], "cell": [[4.359202, 0.0, 0.0], [0.0, 4.359202, 0.0], [0.0, 0.0, 17.593845]], "positions": [[0.0, 0.0, 8.796923], [2.179601, 0.0, 7.0], [0.0, 2.179601, 10.593845]]}}, "alignment": "type II, with electrons in HgI₂ and holes in GaSe, 2.46 eV apart", "barriers_from_first_into_second_eV": {"electron": -0.518, "hole": 0.095}, "stack": {"principal_strains": [[0.0016, -0.0091], [0.0093, -0.0016]], "spacing_A": 3.628, "rigid_binding_meV_per_A2": 9.32, "rise_of_second_sheet_by_the_dipole_eV": 0.044, "before_relaxing": {"symbols": ["Se", "Ga", "Ga", "Se", "Se", "Ga", "Ga", "Se", "Se", "Ga", "Ga", "Se", "Se", "Ga", "Ga", "Se", "Se", "Ga", "Ga", "Se", "Se", "Ga", "Ga", "Se", "Se", "Ga", "Ga", "Se", "Se", "Ga", "Ga", "Se", "Se", "Ga", "Ga", "Se", "Se", "Ga", "Ga", "Se", "Se", "Ga", "Ga", "Se", "Se", "Ga", "Ga", "Se", "Se", "Ga", "Ga", "Se", "Se", "Ga", "Ga", "Se", "Se", "Ga", "Ga", "Se", "Se", "Ga", "Ga", "Se", "Se", "Ga", "Ga", "Se", "Se", "Ga", "Ga", "Se", "Se", "Ga", "Ga", "Se", "Hg", "I", "I", "Hg", "I", "I", "Hg", "I", "I", "Hg", "I", "I", "Hg", "I", "I", "Hg", "I", "I", "Hg", "I", "I", "Hg", "I", "I", "Hg", "I", "I", "Hg", "I", "I", "Hg", "I", "I", "Hg", "I", "I"], "cell": [[9.836274, 0.0, 0.0], [-2.038776, 23.361304, 0.0], [0.0, 0.0, 25.827967]], "positions": [[7.05012, 8.196949, 7.0], [8.460144, 9.836339, 8.164081], [8.460144, 9.836339, 10.596041], [7.05012, 8.196949, 11.760122], [6.336634, 4.508322, 7.0], [7.746658, 6.147712, 8.164081], [7.746658, 6.147712, 10.596041], [6.336634, 4.508322, 11.760122], [5.623149, 0.819695, 7.0], [7.033173, 2.459085, 8.164081], [7.033173, 2.459085, 10.596041], [5.623149, 0.819695, 11.760122], [5.673989, 18.033288, 7.0], [7.084013, 19.672677, 8.164081], [7.084013, 19.672677, 10.596041], [5.673989, 18.033288, 11.760122], [4.960504, 14.344661, 7.0], [6.370528, 15.98405, 8.164081], [6.370528, 15.98405, 10.596041], [4.960504, 14.344661, 11.760122], [4.247018, 10.656034, 7.0], [5.657042, 12.295423, 8.164081], [5.657042, 12.295423, 10.596041], [4.247018, 10.656034, 11.760122], [3.533533, 6.967407, 7.0], [4.943557, 8.606796, 8.164081], [4.943557, 8.606796, 10.596041], [3.533533, 6.967407, 11.760122], [2.820048, 3.27878, 7.0], [4.230072, 4.918169, 8.164081], [4.230072, 4.918169, 10.596041], [2.820048, 3.27878, 11.760122], [0.067786, 22.951457, 7.0], [3.516587, 1.229542, 8.164081], [3.516587, 1.229542, 10.596041], [0.067786, 22.951457, 11.760122], [2.870888, 20.492372, 7.0], [4.280912, 22.131762, 8.164081], [4.280912, 22.131762, 10.596041], [2.870888, 20.492372, 11.760122], [2.157402, 16.803745, 7.0], [3.567426, 18.443135, 8.164081], [3.567426, 18.443135, 10.596041], [2.157402, 16.803745, 11.760122], [1.443917, 13.115118, 7.0], [2.853941, 14.754508, 8.164081], [2.853941, 14.754508, 10.596041], [1.443917, 13.115118, 11.760122], [0.730432, 9.426491, 7.0], [2.140456, 11.065881, 8.164081], [2.140456, 11.065881, 10.596041], [0.730432, 9.426491, 11.760122], [0.016947, 5.737864, 7.0], [1.426971, 7.377254, 8.164081], [1.426971, 7.377254, 10.596041], [0.016947, 5.737864, 11.760122], [9.139736, 2.049237, 7.0], [0.713485, 3.688627, 8.164081], [0.713485, 3.688627, 10.596041], [9.139736, 2.049237, 11.760122], [6.387474, 21.721915, 7.0], [0.0, 0.0, 8.164081], [0.0, 0.0, 10.596041], [6.387474, 21.721915, 11.760122], [-0.645699, 19.26283, 7.0], [0.764325, 20.90222, 8.164081], [0.764325, 20.90222, 10.596041], [-0.645699, 19.26283, 11.760122], [-1.359184, 15.574203, 7.0], [0.05084, 17.213593, 8.164081], [0.05084, 17.213593, 10.596041], [-1.359184, 15.574203, 11.760122], [7.763605, 11.885576, 7.0], [-0.662645, 13.524966, 8.164081], [-0.662645, 13.524966, 10.596041], [7.763605, 11.885576, 11.760122], [4.178949, 21.584529, 17.031044], [2.214674, 20.611141, 18.827967], [5.168536, 19.637754, 15.234122], [6.158124, 17.690978, 17.031044], [4.193849, 16.717591, 18.827967], [7.147711, 15.744203, 15.234122], [8.137299, 13.797428, 17.031044], [6.173024, 12.82404, 18.827967], [-0.709388, 11.850652, 15.234122], [0.250399, 19.637754, 17.031044], [8.122398, 18.664366, 18.827967], [1.239986, 17.690978, 15.234122], [2.229574, 15.744203, 17.031044], [0.265299, 14.770815, 18.827967], [3.219162, 13.797428, 15.234122], [4.208749, 11.850652, 17.031044], [2.244474, 10.877264, 18.827967], [5.198337, 9.903877, 15.234122], [6.187924, 7.957101, 17.031044], [4.223649, 6.983714, 18.827967], [7.177512, 6.010326, 15.234122], [8.167099, 4.063551, 17.031044], [6.202824, 3.090163, 18.827967], [9.156687, 2.116775, 15.234122], [0.280199, 9.903877, 17.031044], [8.152199, 8.930489, 18.827967], [1.269787, 7.957101, 15.234122], [2.259375, 6.010326, 17.031044], [0.2951, 5.036938, 18.827967], [3.248962, 4.063551, 15.234122], [4.23855, 2.116775, 17.031044], [2.274275, 1.143388, 18.827967], [5.228137, 0.17, 15.234122], [0.31, 0.17, 17.031044], [6.143223, 22.557917, 18.827967], [-0.739189, 21.584529, 15.234122]]}, "relaxed": {"symbols": ["Se", "Ga", "Ga", "Se", "Se", "Ga", "Ga", "Se", "Se", "Ga", "Ga", "Se", "Se", "Ga", "Ga", "Se", "Se", "Ga", "Ga", "Se", "Se", "Ga", "Ga", "Se", "Se", "Ga", "Ga", "Se", "Se", "Ga", "Ga", "Se", "Se", "Ga", "Ga", "Se", "Se", "Ga", "Ga", "Se", "Se", "Ga", "Ga", "Se", "Se", "Ga", "Ga", "Se", "Se", "Ga", "Ga", "Se", "Se", "Ga", "Ga", "Se", "Se", "Ga", "Ga", "Se", "Se", "Ga", "Ga", "Se", "Se", "Ga", "Ga", "Se", "Se", "Ga", "Ga", "Se", "Se", "Ga", "Ga", "Se", "Hg", "I", "I", "Hg", "I", "I", "Hg", "I", "I", "Hg", "I", "I", "Hg", "I", "I", "Hg", "I", "I", "Hg", "I", "I", "Hg", "I", "I", "Hg", "I", "I", "Hg", "I", "I", "Hg", "I", "I", "Hg", "I", "I"], "cell": [[9.836274, 0.0, 0.0], [-2.038776, 23.361304, 0.0], [0.0, 0.0, 25.985053]], "positions": [[7.050159, 8.194279, 7.004537], [8.451671, 9.834432, 8.171566], [8.45069, 9.83521, 10.604459], [7.051502, 8.196272, 11.782742], [6.340418, 4.508703, 7.003171], [7.745818, 6.148362, 8.172965], [7.746156, 6.148383, 10.608062], [6.339051, 4.502789, 11.77644], [5.629708, 0.817851, 7.0], [7.026196, 2.461494, 8.171873], [7.023063, 2.464372, 10.596466], [5.631211, 0.824489, 11.75849], [5.679324, 18.033203, 7.002028], [7.083419, 19.67294, 8.173106], [7.083534, 19.673145, 10.609417], [5.681162, 18.028266, 11.779532], [4.9643, 14.342898, 7.003629], [6.362357, 15.986133, 8.172807], [6.362745, 15.983992, 10.604571], [4.966461, 14.342571, 11.775374], [4.250841, 10.656068, 7.004308], [5.660667, 12.296633, 8.172064], [5.659857, 12.29959, 10.601646], [4.245406, 10.662285, 11.767484], [3.537682, 6.965896, 7.001384], [4.93384, 8.609009, 8.173658], [4.935596, 8.609108, 10.608545], [3.539959, 6.963848, 11.788571], [2.822658, 3.27722, 7.004542], [4.225823, 4.918113, 8.171216], [4.226117, 4.919299, 10.604067], [2.819455, 3.270043, 11.757133], [0.07359, 22.950975, 7.001383], [3.520217, 1.229987, 8.169906], [3.518375, 1.22856, 10.596689], [0.075057, 22.958224, 11.774388], [2.871969, 20.491907, 7.004166], [4.275428, 22.132705, 8.17191], [4.276315, 22.129322, 10.6046], [2.870414, 20.493392, 11.785751], [2.163984, 16.803598, 7.004859], [3.570135, 18.448159, 8.172], [3.570205, 18.448676, 10.60724], [2.168297, 16.796832, 11.769838], [1.446562, 13.113159, 7.000907], [2.846933, 14.751334, 8.17165], [2.847804, 14.749112, 10.603547], [1.444608, 13.112182, 11.7785], [0.733441, 9.423203, 7.00639], [2.134878, 11.067269, 8.171854], [2.132943, 11.069765, 10.602382], [0.731082, 9.430058, 11.773749], [0.021108, 5.739537, 7.004635], [1.430559, 7.37754, 8.175706], [1.431805, 7.376753, 10.611894], [0.020705, 5.734994, 11.785227], [9.14258, 2.047179, 7.003562], [0.703942, 3.690167, 8.170952], [0.703042, 3.694429, 10.598445], [9.142179, 2.046484, 11.746163], [6.390537, 21.720345, 7.005282], [0.000739, 0.001456, 8.170111], [0.001384, -0.003437, 10.599806], [6.391201, 21.72376, 11.781743], [-0.641869, 19.26191, 7.002193], [0.753978, 20.905933, 8.173612], [0.754173, 20.903924, 10.608956], [-0.641338, 19.259455, 11.785153], [-1.355938, 15.575214, 7.006116], [0.051386, 17.215914, 8.17221], [0.051948, 17.215732, 10.604799], [-1.35044, 15.572555, 11.768256], [7.769761, 11.883966, 7.001418], [-0.664425, 13.528352, 8.172223], [-0.662339, 13.528337, 10.603203], [7.76369, 11.885973, 11.770095], [4.177342, 21.581492, 17.199538], [2.212806, 20.610165, 18.984951], [5.166817, 19.640904, 15.394169], [6.156549, 17.691915, 17.197193], [4.191728, 16.717554, 18.983089], [7.140589, 15.747047, 15.400798], [8.135697, 13.79751, 17.197435], [6.173102, 12.824086, 18.981987], [-0.702561, 11.848638, 15.400524], [0.249234, 19.636161, 17.198036], [8.119771, 18.662992, 18.983843], [1.234905, 17.697067, 15.399284], [2.228736, 15.745332, 17.19721], [0.264817, 14.770055, 18.981837], [3.218775, 13.798133, 15.398012], [4.207401, 11.848906, 17.197338], [2.246207, 10.876547, 18.982394], [5.204983, 9.898221, 15.40095], [6.187109, 7.957186, 17.197814], [4.225752, 6.983833, 18.984792], [7.179948, 6.013635, 15.396151], [8.165353, 4.065721, 17.201125], [6.202101, 3.089673, 18.984086], [9.156972, 2.11812, 15.420627], [0.278462, 9.902293, 17.197238], [8.154792, 8.930978, 18.984025], [1.272212, 7.952568, 15.395929], [2.257712, 6.01246, 17.199349], [0.294827, 5.038054, 18.985053], [3.252179, 4.071219, 15.409972], [4.236723, 2.117431, 17.201754], [2.274435, 1.143043, 18.984236], [5.224534, 0.162805, 15.4128], [0.309574, 0.167698, 17.201342], [6.143509, 22.556008, 18.984377], [-0.741506, 21.580301, 15.397314]]}}, "notes_on_the_results": {"warnings": ["One barrier is too near zero for this method to settle the type of alignment."]}, "run_times": ["r²SCAN+rVV10 relaxation of a free sheet in VASP, on 9×9 k-points (4 atoms): 320 s on 16 vCPUs (AMD EPYC).", "r²SCAN and HSE06 bands of a free sheet in VASP, on 12×12 k-points, 2 runs (3 to 4 atoms): 164 to 232 s each on 16 vCPUs (AMD EPYC).", "r²SCAN bands of a free sheet with spin–orbit coupling in VASP, on 24×24 k-points (4 atoms): 278 s on 16 vCPUs (AMD EPYC).", "r²SCAN+rVV10 relaxation of a free sheet in VASP, on 7×7 k-points (3 atoms): 397 s on 16 vCPUs (AMD EPYC).", "r²SCAN bands of a free sheet with spin–orbit coupling in VASP, on 36×36 k-points (3 atoms): 1,358 s on 16 vCPUs (Intel Xeon).", "r²SCAN+rVV10 search for the stack's spacing in VASP, on 3×1 k-points (112 atoms): 3,178 s on 60 vCPUs (Intel Xeon).", "r²SCAN+rVV10 relaxation of the stack in VASP, on 3×1 k-points (112 atoms): 2,205 s on 60 vCPUs (Intel Xeon).", "r²SCAN+rVV10 energy and dipole of the stack in VASP, on 3×1 k-points (112 atoms): 1,344 s on 60 vCPUs (AMD EPYC).", "r²SCAN+rVV10 energy and dipole of the stack's lower sheet in VASP, on 3×1 k-points (76 atoms): 1,218 s on 60 vCPUs (AMD EPYC).", "r²SCAN+rVV10 energy and dipole of the stack's upper sheet in VASP, on 3×1 k-points (36 atoms): 339 s on 60 vCPUs (AMD EPYC)."]}